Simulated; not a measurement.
{"formula": "RbSnIO6", "space_group": "P6_322", "property": "Bader charges", "method": {"name": "r²SCAN, with Bader's analysis of the density", "program": "our DFT code", "known_error": "In our tests on over 100 crystals, our DFT code's and VASP's mean charges of an element differed by 0.01 e in the median, and by about 0.3 e at most, in perchlorates, where our DFT code's match a calculation with all the electrons."}, "notes": ["A Bader charge is not an oxidation state: in a salt it's usually smaller, and in an alloy it also counts how the atoms share the space.", "Our own script averages the atoms' charges, and gives any maximum of the density on a bond between two like atoms of a non-metal or metalloid to those atoms.", "The values leave out spin–orbit coupling.", "The remaining notes are on the crystal's structure and ground state.", "The gap in r²SCAN is typically 20 to 30% too narrow, by our tests."], "values": {"mean_charges_e": {"Rb": 0.92, "Sn": 2.57, "I": 3.59, "O": -1.18}, "mean_basin_volumes_Å3": {"Rb": 27.3, "Sn": 10.4, "I": 8.7, "O": 16.4}}, "structure": {"cell": {"a": 5.306, "c": 12.652}, "sites": [["Rb", "2a", 0, 0, 0], ["Sn", "2c", "1/3", "2/3", 0.25], ["I", "2d", "1/3", "2/3", 0.75], ["O", "12i", 0.0254, 0.3944, 0.8364]], "relaxed_in": "r²SCAN", "starting_structure": "a calculated one from the Materials Project"}, "ground_state": {"method": "r²SCAN", "program": "our DFT code", "energy_above_hull_meV_per_atom": 38, "magnetic_order": "none"}, "notes_on_the_results": {"notes": ["The basins leave out 6% of the cell, where the density is under 0.001 electrons per bohr³."]}, "run_times": {"this_property": ["Our DFT code, r²SCAN single point with Bader charges (18 atoms, 147 k-points): 21 s on 4 vCPUs (AMD EPYC)."]}}